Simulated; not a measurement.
{"fragment": "CH2OH", "formula": "CH3O", "covered_by": "I*, 7 in the cell, or 6.2 a nm²", "face": "Mo(110)", "about": "Part of a network of reactions for the thermal atomic layer deposition of Mo on itself. The slab was cut from the crystal at rev-vdW-DF2's lattice (a = 3.149 Å), and is 6.7 Å thick, with its lowest 50% of atoms held. In rev-vdW-DF2's tests of this slab with Cl, CO and an adatom, a finer k-mesh than the energies' moved an energy of adsorption by up to 0.03 eV (1.5%), a wider cell (where the site was the same) by 0.02 eV (0.8%), and more held layers by 0.02 eV (0.9%), where the percentages are of those energies' mean size. ", "method": "Plane-wave PAW DFT in our DFT code. rev-vdW-DF2 made the structures and vibrations, from starts that learned potentials proposed, and r²SCAN+rVV10, optB88-vdW and RPBE are single points on those structures. optB88-vdW is close kin to rev-vdW-DF2, so their agreement shows little. RPBE has no dispersion, so it binds large fragments too weakly, to the slab and to each other. A star marks what is adsorbed. Energies are electronic, with no zero-point energy unless they say so. PET-MAD ran with D3 dispersion. The slab is Mo64, with its lowest 32 atoms held, in a cell of 1.12 nm² by 22.5 Å, with a dipole correction. Its k-mesh is 2×2 shifted for structures and 3×3 for energies, which are extrapolated from a Gaussian smearing of 0.2 eV. Each energy had a search for lower electronic states. rev-vdW-DF2's also tested for a magnet, and the other methods have spin only where it found one. In a bond or a structure the slab's atoms are marked (s) and the layer's (l), and z is from the slab's highest atom under the layer alone. Atoms count as bonded within 1.22 times the sum of their covalent radii plus 0.1 Å, and hollows of different stacking aren't told apart. Wavenumbers are with the slab held still, so by the reduced mass the stretch of a bond to one of its atoms is too low, by up to about half where that atom is much the lighter. The layer is held still too, so the stretch of a heavy atom's bond to one of its light atoms can be several times too low. The layer's copies are spectators, and whatever the equation names is added to them. Every structure has that same count, which stay whole on the slab but are arranged anew, and its energy is taken against the layer alone, as its own search arranged it, which needn't be the lowest way. What is added can squeeze the spectators into the rest of a small cell, which can cost more than on a wide face at this coverage. Only a metal atom that is added, bare or in a complex, may bond to spectators, and not if one of its ligands is their like. Any other bond to one counts as another species, and so as another step. Whether such a layer would form, or last at a process's temperature, isn't tested here.", "the_layer_alone_in_rev-vdW-DF2": {"copies_by_their_bonds": {"I to 3 Mo": 6, "I to 4 Mo": 1}}, "known_errors": ["Against 9 binding energies of H, O and small molecules on Ru, Rh and Ir, derived from measurements, the mean absolute error was 0.33 eV (29% of the mean size) in rev-vdW-DF2, 0.49 (43%) in r²SCAN+rVV10, 0.33 (29%) in optB88-vdW and 0.29 (25%) in RPBE. In rev-vdW-DF2, all of them were too strong. RPBE's error is mostly that of NH₃ and two alkanes, which it binds too weakly or not at all. In rev-vdW-DF2, 7 differences between them of over 0.2 eV (0.61 on average) were 25% off, and 100% had the right sign. So rev-vdW-DF2 missed our pass mark (0.2 eV and 25%, with differences under 50% off and 85% right in sign). Trends between faces are barely tested. No measured case had a halogen, a precursor or a large ligand, or was on Mo or a compound.", "That check is of clean faces. Among spectators only two values were checked, water's binding among O on Ru and CO's barrier to burning among O on Rh (with 0.44 of a layer, against the measured 0.5), and the mean absolute error was 0.18 eV (20% of the mean size) in rev-vdW-DF2, 0.33 (37%) in r²SCAN+rVV10, 0.18 (21%) in optB88-vdW and 0.27 (30%) in RPBE. These are too few for a pass.", "A lower arrangement may exist. A fragment that is no step's reactant has seldom had such a start.", "Of 161 random states and tops on covered faces, a search twice as long from another seed found one lower by over 0.1 eV for 29 (18%), by 1.12 eV at most, and only a higher one for 25. It found one for 1 of the 2 that had none.", "In 14 random cases with no spin in the narrower cells, VASP's r²SCAN+rVV10 gave the saddles' heights over their two ends within 0.008 eV of this program's on average (1.0% of their mean size), and 0.04 eV at worst."], "search": "The learned potential PET-MAD relaxed 72 starts, and then 32 changes to the lowest. Some were set aside, as it bonded to a spectator (19 starts). Another learned potential relaxed the lowest again. DFT relaxed 5 of the proposed structures.", "reaction": "CH4(g) + H2O(g) → CH2OH* + 1.5 H2(g)", "its_energy_eV": {"covered": {"rev-vdW-DF2": 1.35, "r²SCAN+rVV10": 1.43, "optB88-vdW": 1.3, "RPBE": 2.5, "range": "1.20 eV, 73% of their mean size (0.13 eV without RPBE)", "signs": "agree"}, "clean": {"rev-vdW-DF2": 0.48, "r²SCAN+rVV10": 0.46, "optB88-vdW": 0.48, "RPBE": 1.33}}, "rise_from_the_clean_face_eV": {"rev-vdW-DF2": 0.87, "r²SCAN+rVV10": 0.96, "optB88-vdW": 0.82, "RPBE": 1.16, "range": "0.34 eV, 36% of their mean size (0.14 eV without RPBE)", "signs": "agree"}, "in_rev-vdW-DF2": {"bonded": "C to 1 Mo; O to 1 Mo", "bonded_on_the_clean_face": "C to 2 Mo; O to 1 Mo", "bonds_to_the_slab_Å": {"C1–Mo(s)": [2.27], "O4–Mo(s)": [2.17]}, "own_bonds_Å": {"C1–H2": 1.1, "C1–H3": 1.1, "C1–O4": 1.48, "O4–H5": 0.98}, "bader_charge_e": -0.46, "bader_charges_e": {"C1": 0.05, "H2": 0.01, "H3": 0.01, "O4": -1.08, "H5": 0.56}, "work_function_eV": {"the_layer_alone": 4.12, "with_it": 4.03}, "wavenumbers_cm-1": "136 197 245 337 420 517 559 809 1044 1167 1248 1384 2929 3009 3455", "to_the_nearest_spectators_Å": ["H5–I(l) 2.69", "H3–I(l) 2.86", "C1–I(l) 3.12"], "structure_Å": "C1 0.00 0.00 2.10; H2 1.00 0.01 2.55; H3 -0.70 -0.51 2.77; O4 -0.49 1.40 2.06; H5 0.20 2.02 2.38; Mo(s) 0.24 -1.08 0.11; Mo(s) -0.59 1.44 -0.11; I(l) 0.21 4.71 2.29; I(l) -3.51 -0.47 2.23; I(l) 0.26 -3.11 2.23"}, "run_times": ["a search for a fragment's layers with the learned potential PET-MAD (74 atoms): 528 s on 16 vCPUs (AMD EPYC).", "anneals by molecular dynamics, and relaxations with a learned potential, and not DFT (71 atoms): 73 s on one shared H100.", "relaxations with a learned potential, and not DFT, 2 runs (71 to 76 atoms): 1 s each on one shared H100.", "rev-vdW-DF2 relaxation of a slab in our DFT code, 9 runs (71 to 76 atoms): 49 to 274 s each on 16 vCPUs (AMD EPYC, Intel Xeon).", "rev-vdW-DF2 single point on a slab in our DFT code, with a search for lower electronic states, 4 runs (71 to 76 atoms): 50 to 1,196 s each on 16 vCPUs (AMD EPYC, Intel Xeon).", "a search for a fragment's poses with the learned potential PET-MAD (69 atoms): 102 s on 16 vCPUs (AMD EPYC).", "a search for a fragment's poses among spectators with the learned potential PET-MAD (76 atoms): 262 s on 16 vCPUs (AMD EPYC).", "r²SCAN+rVV10 single point on a slab in our DFT code, with a search for lower electronic states, 2 runs (71 to 76 atoms): 153 s each on 16 vCPUs (AMD EPYC).", "optB88-vdW single point on a slab in our DFT code, with a search for lower electronic states, 2 runs (71 to 76 atoms): 46 to 65 s each on 16 vCPUs (AMD EPYC).", "RPBE single point on a slab in our DFT code, with a search for lower electronic states, 2 runs (71 to 76 atoms): 42 to 49 s each on 16 vCPUs (AMD EPYC).", "rev-vdW-DF2 force constants of an adsorbate by finite differences in our DFT code (76 atoms): 868 s on 16 vCPUs (Intel Xeon)."]}